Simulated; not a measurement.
{"formula": "Sc4TiAs5", "space_group": "I4/m", "property": "optical response and colour of a metal", "method": {"name": "r²SCAN", "program": "dft", "known_error": "In our tests on 21 metals, its reflectance near 633 nm missed the measured one by 4 percentage points in the median, but by 19 to 28 in copper, TiN and AuAl₂, and in an earlier test by 38 in VN."}, "notes": ["The spectrum is that of independent particles, without local fields or spin–orbit coupling. The free electrons' damping isn't calculated, but taken as 0.1 eV. The transitions between bands are smeared by 0.1 eV, and their lifetimes, which would smooth peaks and dips, are left out.", "A reflectance is a flat surface's at normal incidence, and the colour is that of its mirror reflection in daylight. They and ε are means over polarisations. The film is free-standing and has that mean ε, and the sunlight is AM1.5G. The sphere is far smaller than the wavelength, and a value for a range is a mean over photon energy.", "The lowest plasmon is taken as the first energy at which ε₁ rises through zero with an ε₂ under 2, or under 5 if that zero is sharp. The strongest peak of energy loss can lie far higher. Over 8 eV ε₁ often grazes zero, so the plasmon can be many eV wide, and another zero could have counted. Its energy hasn't been tested against measurement."], "structure": {"cell": {"a": 8.546, "c": 5.408}, "sites": [["Sc", "8h", 0.1996, 0.4029, 0], ["Ti", "2a", 0, 0, 0], ["As", "2b", 0, 0, 0.5], ["As", "8h", 0.0981, 0.7075, 0]], "relaxed_in": "r²SCAN", "starting_structure": "a calculated one from the Alexandria database"}, "values": {"unscreened_plasma_energy_of_free_electrons_eV": 3.16, "least_unscreened_plasma_energy_over_polarisations_eV": 3.09, "polarisation_of_plasmon_and_onset": "none, as they are those of the mean ε", "lowest_plasmon_eV": 17.73, "interband_onset_eV": null, "reflectance_percent": {"450 nm": 43, "550 nm": 44, "633 nm": 43, "650 nm": 42}, "permittivity_at_633_nm": {"ε1": 10, "ε2": 14}, "interband_ε2": {"0.5 eV": 18, "0.75 eV": 13, "1 eV": 12, "1.25 eV": 12, "1.5 eV": 12, "2 eV": 14, "3 eV": 13, "5 eV": 9.1}, "colour_CIELAB": {"L*": 72, "a*": -1, "b*": 1, "C*": 1}, "sunlight_absorbed_by_an_opaque_piece_percent": 56, "daylight_through_a_10_nm_film_percent": 29, "width_of_hyperbolic_range_eV": 0.0, "absorption_of_a_small_sphere_in_water_um2_per_um3": {"400 to 700 nm": 13, "700 to 1350 nm": 6.3}, "mean_interband_ε2_from_800_to_2500_nm": 13}, "ground_state": {"method": "r²SCAN", "program": "dft", "energy_above_hull_meV_per_atom": 29, "magnetic_order": "none"}, "notes_on_the_results": {"notes": ["The free electrons' plasma energy is 3.16 eV (3.1 across c and 3.3 along c). The mean ε₁ first rises through zero at 0.82 eV, but with an ε₂ of 15 that is too damped to count as a plasmon. The lowest zero that is sharp, or has little loss, is the plasmon at 17.73 eV.", "Up to 8 eV, the mean ε₂ of the transitions between bands has a local peak of 15 at 2.2 eV. It is already over 1 at 0.3 eV, the lowest energy that is looked at, so no onset is given. A clear window, in which it stays under 1 just above the plasmon, is looked for only where the plasmon lies under 5 eV.", "The absorption of a small sphere of it in water has no strong, clear peak between 0.5 and 5 eV, but rises to 55 μm² per μm³ by 5 eV. The sphere's plasmon needs ε₁ near −3.5 and a small ε₂.", "From 6.64 eV to 6.80 eV, ε₁ is negative for one polarisation and positive for another. But to count as hyperbolic it has to be larger in size than ε₂ in both, and no such range is 0.05 eV wide. Within that stretch it comes nearest at 6.72 eV, where ε is −0.42 + 5.6i across c and 0.17 + 6.1i along c."]}, "run_times": {"this_property": ["r²SCAN single point with independent-particle optics (10 atoms, 320 k-points, 80-point k-mesh for the optics, 151 bands, k·p interpolation between the k-points): 89 s on 4 vCPUs (AMD EPYC)."]}}